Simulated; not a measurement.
{"formula": "C14H8O2N2Br2", "space_group": "P-1", "property": "spin–orbit splittings at the band edges", "method": {"name": "r²SCAN with spin–orbit coupling", "program": "dft", "known_error": "In our tests on 11 semiconductors with no atom heavier than tellurium, r²SCAN's split-off energies were typically 5% under the measured ones (in Carrier and Wei, arXiv:cond-mat/0403409), while its gaps are usually too narrow, and its spin splittings have had only one test against measurement (Sakano et al., arXiv:1205.3005)."}, "notes": ["The bands, and so the gap, were made self-consistent with spin–orbit coupling, with no atom moved.", "The crystal has an inversion, which with time reversal keeps every level twofold, so no band's spins are split.", "Coordinates of k are in the reciprocal axes of the conventional cell."], "caution": "The crystal's structure or ground state is in some doubt; see the notes after the results.", "values": {"r²SCAN_gap_without_the_coupling_eV": 0.91, "r²SCAN_gap_with_the_coupling_eV": 0.91, "valence_top_at": "zone-boundary point k = (0.5, 0, 0)", "conduction_bottom_at": "zone-boundary point k = (0, 0.5, 0)", "valence_spin_splitting_meV": 0, "valence_spin_splitting_coefficient_α_eV_Å": 0, "conduction_spin_splitting_meV": 0, "conduction_spin_splitting_coefficient_α_eV_Å": 0}, "structure": {"cell": {"a": 4.344, "b": 6.149, "c": 11.777, "alpha": 94.51, "beta": 99.5, "gamma": 102.32}, "sites": [["C", "2i", 0.0363, 0.0188, 0.3198], ["C", "2i", 0.0346, 0.9402, 0.8837], ["C", "2i", 0.0722, 0.8726, 0.7728], ["C", "2i", 0.1195, 0.8846, 0.0958], ["C", "2i", 0.164, 0.8218, 0.9792], ["C", "2i", 0.1811, 0.8447, 0.3007], ["C", "2i", 0.2354, 0.7723, 0.1899], ["H", "2i", 0.0042, 0.0699, 0.4064], ["H", "2i", 0.1892, 0.7365, 0.7595], ["H", "2i", 0.4284, 0.5611, 0.0964], ["H", "2i", 0.4571, 0.5297, 0.244], ["O", "2i", 0.3105, 0.6761, 0.9569], ["N", "2i", 0.3898, 0.6091, 0.176], ["Br", "2i", 0.315, 0.6935, 0.4283]], "relaxed_in": "r²SCAN+rVV10", "starting_structure": "a measured one from the Crystallography Open Database"}, "ground_state": {"method": "r²SCAN+rVV10", "program": "dft", "energy_above_hull_meV_per_atom": 276, "magnetic_order": "none"}, "notes_on_the_results": {"notes": ["Without the coupling, neither edge is a threefold level that lies clear of the other bands, so no split-off energy is given.", "The remaining notes are on the crystal's structure and ground state.", "In our tests on crystals of molecules, so narrow a gap in r²SCAN+rVV10 was typically 25 to 40% narrower than HSE06's, which may itself be too narrow."]}, "run_times": {"this_property": ["r²SCAN single point (28 atoms, 30 k-points): 14 s on 4 vCPUs (Intel Xeon).", "r²SCAN single point (28 atoms, 144 k-points): 15 s on 16 vCPUs (Intel Xeon).", "r²SCAN single point with band energies, 2 runs (28 atoms, 84 k-points): 15 s (bands at 29 k-points) and 20 s (bands at 197 k-points) on 16 vCPUs (Intel Xeon).", "r²SCAN+SOC single point with band energies (28 atoms, 48 k-points, with a search for the band edges over many further k-points): 23 s on 16 vCPUs (Intel Xeon).", "Together these used 20 vCPU-minutes."]}}